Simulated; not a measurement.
{"formula": "TiCuGe", "space_group": "Pnma", "property": "surface energy and work function", "of": {"face": "(2 1 0)", "termination": "Ge, with Ti at 0.17 Å beneath it as cut"}, "method": {"name": "r²SCAN on a slab", "program": "dft", "known_error": "In our r²SCAN tests, work functions were 0.2 eV too low on average and up to 0.7 (37 faces of 16 crystals), and five elements' mean surface energies within 21% of measurement; compounds' are untested."}, "notes": ["The surface stress is rough: in our test on one face of a metal, it went from 0.8 to 1.9 N/m with the mesh and the thickness.", "The slab is bare and stoichiometric. A learned potential (PET-OMat) chose its cut and starting positions, from which r²SCAN relaxed it. A reconstruction may have been missed, and no other thickness was tried.", "The remaining notes are on the crystal's structure and ground state.", "A real form can lie above another if it is made at high pressure or temperature. DFT can also misrank two forms, as r²SCAN puts rutile above anatase, and hcp Co above bcc."], "values": {"surface_energy_J_per_m2": 1.47, "work_function_eV": 4.56, "tensile_surface_stress_averaged_over_directions_N_per_m": 2.7, "outer_atoms_move_out_from_slab_middle_A": {"Ge": 0.04}}, "structure": {"cell": {"a": 6.263, "b": 3.799, "c": 7.246}, "sites": [["Ti", "4c", 0.0212, 0.25, 0.1847], ["Cu", "4c", 0.1526, 0.25, 0.5672], ["Ge", "4c", 0.2632, 0.25, 0.8832]], "relaxed_in": "r²SCAN", "starting_structure": "a calculated one from the Materials Project", "slab": {"atoms": 60, "thickness_A": 12.1, "surface_cell": {"a": 7.25, "b": 9.85, "gamma": 90.0}}}, "ground_state": {"method": "r²SCAN", "program": "dft", "energy_above_hull_meV_per_atom": 22, "magnetic_order": "none"}, "notes_on_the_results": {"notes": ["The cut breaks 16.8 Ti–Cu (2.83 to 2.94 Å), 11.2 Cu–Ge (2.38 to 2.47 Å), 11.2 Ti–Ge (2.65 to 2.74 Å), 8.4 Ti–Ti (3.27 to 3.29 Å) and 2.8 Cu–Cu (2.87 Å) bonds per nm², for the two new faces together.", "The remaining notes are on the crystal's structure and ground state.", "The crystal lies 22 meV per atom above another structure of this formula, one built by analogy with a form of HfCuGe, in space group I4/mmm."]}, "run_times": {"this_property": ["The learned potential PET-OMat, first guess at the structure, which DFT may not use (12 atoms): 10 s on 4 vCPUs (Intel Xeon).", "The learned potential PET-OMat, screening and relaxations of candidate slabs, 3 runs (at most 112 atoms): from 61 s (1 face) to 4.1 min (13 faces) on 16 vCPUs, summing to 6.2 min.", "r²SCAN relaxation in a fixed cell, 5 runs (cell with vacuum): from 34 s (24 atoms, 50 k-points, 5 steps) to 3.0 min (48 atoms, 30 k-points, 5 steps) on 16 vCPUs, summing to 6.5 min.", "r²SCAN single point, 7 runs: from 18 s (12 atoms, 1,320 k-points) to 2.0 min (48 atoms, 75 k-points, cell with vacuum) on 16 vCPUs, summing to 7.5 min.", "r²SCAN single point, 2 runs (12 atoms): 60 s (1,215 k-points) and 1.9 min (1,296 k-points) on 4 vCPUs (Intel Xeon 6975P-C).", "Together these used 5.6 vCPU-hours.", "These runs were for 5 cuts of its faces together."]}}